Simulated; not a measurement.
{"step": "Ir(Cp)* → Ir(cyclo[CCHCHCHCH])* + H*", "abbreviations": {"Cp": "cyclopentadienyl, C5H5"}, "face": "IrAl(110)", "about": "Part of a network of reactions for the thermal atomic layer deposition of IrAl on itself. The slab was cut from the crystal at rev-vdW-DF2's lattice (a = 3.006 Å), and is 6.5 Å thick, with its lowest 50% of atoms held and Al and Ir outermost. In rev-vdW-DF2 it had the lowest surface energy, by only 1 to 3%, of 8 endings of 5 low-index faces that aren't polar, each in its smallest cell, at chemical potentials midway between those of the film's equilibria with its two neighbouring solids. In rev-vdW-DF2's tests of this slab with Cl, CO and an adatom, a finer k-mesh than the energies' moved an energy of adsorption by up to 0.04 eV (2.2%), a wider cell (where the site was the same) by 0.02 eV (1.0%), and more held layers by 0.08 eV (4.1%), where the percentages are of those energies' mean size.", "method": "Plane-wave PAW DFT in our DFT code. rev-vdW-DF2 made the structures and vibrations, from starts that learned potentials proposed, and r²SCAN+rVV10, optB88-vdW and RPBE are single points on those structures. optB88-vdW is close kin to rev-vdW-DF2, so their agreement shows little, and RPBE has no dispersion, so it binds large fragments too weakly. A star marks what is adsorbed. Each fragment is alone in its cell on a clean face, where a film that grows is crowded and rough. Energies are electronic, with no zero-point energy unless they say so. The slab is Al32Ir32, with its lowest 32 atoms held, in a cell of 1.02 nm² by 25 Å, with a dipole correction. Its k-mesh is 2×2 shifted for structures and 3×3 for energies, which are extrapolated from a Gaussian smearing of 0.2 eV. Each energy had a search for lower electronic states. rev-vdW-DF2's also tested for a magnet, and the other methods have spin only where it found one. Wavenumbers are with the slab held still, so by the reduced mass the stretch of a bond to one of its atoms is too low, by up to about half where that atom is much the lighter. Reactants and products are each at their lowest found, and apart, from runs that aren't among those timed here. Atoms count as bonded within 1.22 times the sum of their covalent radii plus 0.1 Å, and hollows of different stacking aren't told apart.", "search": "The learned potential PET-MAD began 18 scans and 40 guesses with the bonds half made, and refined the lowest, which it also tried at 24 other places. Another learned potential climbed from 32 copies of the lowest tops. DFT tried 3 of the lowest paths, and a lower one may exist. Moves between sites and conformers are taken to be faster than the step. One calculator jumped between all these structures, which is the likely cause of any warning on its trajectory's energy.", "known_errors": ["Against 15 barriers of small molecules on Ru, Rh, Ir and NiAl, derived from measurements (three are those of functionals that match molecular beams, one of them RPBE), the mean absolute error was 0.41 eV (46% of the mean size) in rev-vdW-DF2, 0.50 (55%) in r²SCAN+rVV10, 0.35 (39%) in optB88-vdW and 0.16 (18%) in RPBE. On average rev-vdW-DF2 put the 7 from the gas 0.56 eV (77%) too low, the 5 splittings on the surface 0.29 eV (31%) too low and the 3 recombinations 0.28 eV (22%) too high. In rev-vdW-DF2, 29 differences between them of over 0.2 eV (0.87 on average) were 58% off, and 86% had the right sign. So rev-vdW-DF2 missed our pass mark (0.2 eV and 25%, with differences under 50% off and 85% right in sign). RPBE met it. Trends between faces are barely tested. No measured case had a halogen, a precursor or a large ligand, or was on Mo or a silicide.", "In all 26 whole reactions that were checked against tabulated enthalpies (of metal halides, carbonyls and RuO₄), all four methods put the way from the gaseous precursor to the film too far uphill, by a mean 1.6 to 1.9 eV a molecule (47% to 57% of the mean size). Their spread doesn't show this error, and how it's shared among the steps is unknown.", "A random 162 steps were searched again on PET-MAD alone, about three times as hard and from another seed. In rev-vdW-DF2 its top was over 0.1 eV lower (about 14% of a typical barrier) in 24, and that much higher in 11. Only 10 of the lower ones were converged saddles that lead to the products, and those were at most 0.5 eV lower.", "As a test of the program alone, VASP made r²SCAN+rVV10 single points on the same structures for 1099 steps of smaller fragments without spin. Its barriers differed from our DFT code's by a mean 0.004 eV (0.6% of their mean size), and by at most 0.03."], "outcome": "The top is a saddle that was converged on DFT's forces, with a negative curvature along its mode. DFT relaxations from its two sides gave the structures before and after it. Those could stop at 0.05 eV/Å, so either may be a shelf and no true minimum.", "top_above_the_reactants_eV": {"rev-vdW-DF2": 1.12, "r²SCAN+rVV10": 1.07, "optB88-vdW": 1.28, "RPBE": 1.35, "range": "0.28 eV, 23% of their mean size (0.21 eV without RPBE)"}, "reaction_energy_eV": {"rev-vdW-DF2": 0.19, "r²SCAN+rVV10": 0.12, "optB88-vdW": 0.33, "RPBE": 0.43, "range": "0.31 eV, 116% of their mean size (0.21 eV without RPBE)", "signs": "agree"}, "rates": {"about": "By transition-state theory, at kT/h over the highest in free energy of the top and the two sides, with no tunnelling, diffusion or count of equivalent paths. Where two fragments meet, a constant is per site, and is to be multiplied by both coverages. The adsorbate's atoms vibrate harmonically on a rigid slab, with imaginary modes and those under 50 cm⁻¹ raised to that, which understates the entropy of what is loosely bound.", "°C": [200, 300, 400], "forward": {"rev-vdW-DF2_zero_point_change_to_the_top_eV": -0.15, "rev-vdW-DF2_prefactor_over_the_top_at_300_°C_per_s": "4.8e+11", "log10_rate_constant_per_s": {"rev-vdW-DF2": [1.3, 3.1, 4.4], "r²SCAN+rVV10": [1.8, 3.6, 4.8], "optB88-vdW": [-0.4, 1.7, 3.2], "RPBE": [-1.2, 1.1, 2.7], "range": [3.0, 2.5, 2.1], "range_without_RPBE": [2.2, 1.9, 1.6]}}, "backward": {"rev-vdW-DF2_zero_point_change_to_the_top_eV": -0.02, "rev-vdW-DF2_prefactor_over_the_top_at_300_°C_per_s": "3.5e+12", "log10_rate_constant_per_s": {"rev-vdW-DF2": [2.9, 4.6, 5.8], "r²SCAN+rVV10": [2.6, 4.4, 5.6], "optB88-vdW": [2.6, 4.4, 5.6], "RPBE": [2.9, 4.6, 5.8], "range": [0.3, 0.2, 0.2], "range_without_RPBE": [0.3, 0.2, 0.2]}}}, "in_rev-vdW-DF2": {"apart": {"Ir(Cp)*": "Ir to 2 Al and 2 Ir", "Ir(cyclo[CCHCHCHCH])*": "Ir to 2 Al and 1 Ir; C to 1 Ir", "H*": "H to 1 Ir"}, "along_the_path": {"before": {"eV_against_the_top_on_the_structures_mesh": -1.24, "parting_C6–H7_Å": 1.09, "bonded": "Ir to 2 Al and 2 Ir"}, "top": {"eV_against_the_top_on_the_structures_mesh": 0.0, "parting_C6–H7_Å": 1.41, "bonded": "Ir to 2 Al and 1 Ir; C to 1 Ir; H to 1 Ir"}, "after": {"eV_against_the_top_on_the_structures_mesh": -0.44, "parting_C6–H7_Å": 2.27, "bonded": "Ir to 2 Al and 1 Ir; C to 1 Ir; H to 1 Ir"}}, "at_the_top": {"bonds_to_the_slab_Å": {"Ir1–Ir(s)": [2.42], "Ir1–Al(s)": [2.56, 2.56], "C6–Ir(s)": [2.18], "H7–Ir(s)": [1.69]}, "own_bonds_Å": {"Ir1–C2": 2.27, "Ir1–C4": 2.23, "C2–C4": 1.43, "Ir1–C6": 2.21, "C4–C6": 1.46, "Ir1–C8": 2.23, "C6–C8": 1.46, "Ir1–C10": 2.27, "C2–C10": 1.43, "C8–C10": 1.43}, "bader_charge_e": -0.6, "bader_charges_e": {"Ir1": -0.49, "C2": -0.08, "C4": -0.09, "C6": -0.18, "C8": -0.09, "C10": -0.08}, "work_function_eV": {"clean": 5.22, "with_it": 3.93}, "d_band_centre_of_the_bonded_atoms_when_clean_eV": -1.69, "largest_move_of_a_slab_atom_Å": 0.27, "wavenumbers_cm-1": "734i 59 98 121 133 191 234 306 329 379 506 534 563 793 793 806 838 894 897 979 1008 1041 1087 1164 1262 1312 1369 1378 1795 3096 3097 3145 3157", "structure_Å": "Ir1 0.00 0.00 1.75; C2 -1.04 -0.14 3.76; H3 -0.94 -1.01 4.41; C4 -2.01 0.00 2.72; H5 -2.80 -0.70 2.47; C6 -1.79 1.27 2.03; H7 -2.87 2.04 1.57; C8 -0.67 1.89 2.72; H9 -0.26 2.87 2.47; C10 -0.21 1.02 3.76; H11 0.63 1.21 4.42; Al(s) 0.36 1.74 -0.10; Al(s) -1.52 -0.91 -0.10; Ir(s) 1.22 -0.86 -0.16; Ir(s) -2.40 1.70 -0.02"}}, "run_times": ["a search for a fragment's poses with the learned potential PET-MAD (75 atoms): 428 s on 16 vCPUs (Intel Xeon).", "a search for a step's saddles with the learned potential PET-MAD (75 atoms): 776 s on 16 vCPUs (Intel Xeon).", "rev-vdW-DF2 search for a saddle and its ends in our DFT code, with the learned potential PET-MAD choosing the steps, 2 runs (75 atoms): 424 to 1,467 s each on 16 vCPUs (AMD EPYC, Intel Xeon).", "rev-vdW-DF2 relaxation of a slab in our DFT code (64 atoms): 18 s on 16 vCPUs (AMD EPYC).", "rev-vdW-DF2 single point on a slab in our DFT code, with a search for lower electronic states, 3 runs (64 to 75 atoms): 13 to 245 s each on 16 vCPUs (AMD EPYC).", "r²SCAN+rVV10 single point on a slab in our DFT code, with a search for lower electronic states, 2 runs (64 to 75 atoms): 79 to 110 s each on 16 vCPUs (AMD EPYC).", "optB88-vdW single point on a slab in our DFT code, with a search for lower electronic states, 2 runs (64 to 75 atoms): 30 to 43 s each on 16 vCPUs (AMD EPYC).", "RPBE single point on a slab in our DFT code, with a search for lower electronic states, 2 runs (64 to 75 atoms): 19 to 47 s each on 16 vCPUs (AMD EPYC).", "searches for saddles and their ends with a learned potential, and not DFT (75 atoms): 18 s on one shared H100.", "rev-vdW-DF2 force constants of an adsorbate by finite differences in our DFT code, 2 runs (75 atoms): 292 to 384 s each on 16 vCPUs (AMD EPYC)."]}